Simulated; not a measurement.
{"formula": "Cs3Pb4F12", "space_group": "Im-3m", "property": "electric field gradients and quadrupole couplings", "method": {"name": "r²SCAN", "program": "dft", "known_error": "In our tests on 74 crystals, 83 quadrupole couplings of various elements lay typically 10% from the measured ones, and within 25% four times in five, though small ones can be far off."}, "notes": ["The gradients are for atoms at rest. Vzz is the tensor's principal value of largest size. A coupling is the size of eQVzz/h, for the isotope's tabulated quadrupole moment Q (Stone, IAEA, INDC(NDS)-0833, 2021).", "Spin–orbit coupling is left out, which can move the gradients at and beside Pb. In our tests it moved some heavy elements' by next to nothing, and Bi's in Bi₂Se₃ by over half.", "We haven't compared a gradient at Pb with measurement, so the known error doesn't cover it."], "caution": "Some of these results are doubtful; see the notes after them.", "values": {"sites": {"Cs": {"Vzz_1e21_V_per_m2": 3.71, "asymmetry": 0.0, "Vzz_axis": "along ⟨100⟩", "isotope": "133Cs", "quadrupole_coupling_size_MHz": 0.307, "highest_NQR_line_MHz": 0.066}, "Pb": {"Vzz_1e21_V_per_m2": 8.07, "asymmetry": 0.0}, "F": {"Vzz_1e21_V_per_m2": 7.67, "asymmetry": 0.05}}}, "structure": {"cell": {"a": 9.494}, "sites": [["Cs", "6b", 0, 0.5, 0.5], ["Pb", "8c", 0.25, 0.25, 0.25], ["F", "24h", 0, 0.2615, 0.2615]], "relaxed_in": "r²SCAN", "starting_structure": "a calculated one from the Alexandria database"}, "ground_state": {"method": "r²SCAN", "program": "dft", "energy_above_hull_meV_per_atom": 46, "magnetic_order": "none"}, "notes_on_the_results": {"notes": ["Among the atoms of Cs, Vzz lies along 3 different directions.", "At Pb and F, a coarser mesh of k-points may change the gradient by up to a quarter, or by 0.04 × 10²¹ V/m² where it is small.", "The remaining notes are on the crystal's structure and ground state.", "The crystal's relaxation began in space group Im-3 with 19 atoms in the primitive cell, and ended within 0.03 Å of the higher symmetry of space group Im-3m.", "In our runs, under 1% of the halogen-rich crystals that began from a measured structure were metals without moments. So the real crystal may distort, split its valences or take moments, and have a gap, though HSE06 seldom opened one in such a metal's own structure."]}, "run_times": {"this_property": ["r²SCAN single point with electric field gradients (19 atoms, 8×8×8 k-mesh): 12 s on 16 vCPUs (Intel Xeon).", "r²SCAN single point with electric field gradients (19 atoms, 6×6×6 k-mesh): 30 s on 4 vCPUs (Intel Xeon).", "Together these used 5.2 vCPU-minutes."]}}